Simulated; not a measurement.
{"step": "Ta(NH2)F5* → Ta(HF)(NH)F4*", "face": "ε-TaN(10-11)", "about": "Part of a network of reactions for the thermal atomic layer deposition of TaN on itself. The slab was cut from the crystal at rev-vdW-DF2's lattice (a = 5.210, c = 2.913 Å), and is 9.2 Å thick, with its lowest 58% of atoms held and N outermost. In rev-vdW-DF2 it had the lowest surface energy of 12 endings with the film's own formula, of 4 low-index faces that aren't polar, each in its smallest cell. In rev-vdW-DF2's tests of this slab with Cl, CO and an adatom, a finer k-mesh than the energies' moved an energy of adsorption by up to 0.02 eV (0.7%), a wider cell (where the site was the same) by 0.006 eV (0.3%), and more held layers by 0.03 eV (1.1%), where the percentages are of those energies' mean size. Vibrations are taken on a rigid slab, so by the reduced mass the stretch of a bond to one of its N, other than H's, can be a quarter or more too low. The film is taken to be this form of the crystal, though it may grow in another, or be amorphous.", "method": "Plane-wave PAW DFT in our DFT code. rev-vdW-DF2 made the structures and vibrations, from starts that learned potentials proposed, and r²SCAN+rVV10, optB88-vdW and RPBE are single points on those structures. optB88-vdW is close kin to rev-vdW-DF2, so their agreement shows little, and RPBE has no dispersion, so it binds large fragments too weakly. A star marks what is adsorbed. Each fragment is alone in its cell on a clean face, where a film that grows is crowded and rough. Energies are electronic, with no zero-point energy unless they say so. The slab is Ta48N48, with its lowest 56 atoms held, in a cell of 1.12 nm² by 25 Å, with a dipole correction. Its k-mesh is 2×2 shifted for structures and 3×3 shifted for energies, which are extrapolated from a Gaussian smearing of 0.2 eV. Each energy had a search for lower electronic states. rev-vdW-DF2's also tested for a magnet, and the other methods have spin only where it found one. Wavenumbers are with the slab held still, so by the reduced mass the stretch of a bond to one of its atoms is too low, by up to about half where that atom is much the lighter. Reactants and products are each at their lowest found, and apart, from runs that aren't among those timed here. Atoms count as bonded within 1.22 times the sum of their covalent radii plus 0.1 Å, and hollows of different stacking aren't told apart.", "search": "The learned potential PET-MAD began 18 scans and 40 guesses with the bonds half made, and refined the lowest, which it also tried at 24 other places. Another learned potential climbed from 32 copies of the lowest tops. A second search began from a low pose of Ta(NH2)F5* that DFT had relaxed. DFT tried 1 of the lowest paths, and a lower one may exist. Moves between sites and conformers are taken to be faster than the step. One calculator jumped between all these structures, which is the likely cause of any warning on its trajectory's energy.", "known_errors": ["Against 15 barriers of small molecules on Ru, Rh, Ir and NiAl, derived from measurements (three are those of functionals that match molecular beams, one of them RPBE), the mean absolute error was 0.41 eV (46% of the mean size) in rev-vdW-DF2, 0.50 (55%) in r²SCAN+rVV10, 0.35 (39%) in optB88-vdW and 0.16 (18%) in RPBE. On average rev-vdW-DF2 put the 7 from the gas 0.56 eV (77%) too low, the 5 splittings on the surface 0.29 eV (31%) too low and the 3 recombinations 0.28 eV (22%) too high. In rev-vdW-DF2, 29 differences between them of over 0.2 eV (0.87 on average) were 58% off, and 86% had the right sign. So rev-vdW-DF2 missed our pass mark (0.2 eV and 25%, with differences under 50% off and 85% right in sign). RPBE met it. Trends between faces are barely tested. No measured case had a halogen, a precursor or a large ligand, or was on Mo or a silicide.", "In all 26 whole reactions that were checked against tabulated enthalpies (of metal halides, carbonyls and RuO₄), all four methods put the way from the gaseous precursor to the film too far uphill, by a mean 1.6 to 1.9 eV a molecule (47% to 57% of the mean size). Their spread doesn't show this error, and how it's shared among the steps is unknown.", "A random 162 steps were searched again on PET-MAD alone, about three times as hard and from another seed. In rev-vdW-DF2 its top was over 0.1 eV lower (about 14% of a typical barrier) in 24, and that much higher in 11. Only 10 of the lower ones were converged saddles that lead to the products, and those were at most 0.5 eV lower.", "As a test of the program alone, VASP made r²SCAN+rVV10 single points on the same structures for 1099 steps of smaller fragments without spin. Its barriers differed from our DFT code's by a mean 0.004 eV (0.6% of their mean size), and by at most 0.03."], "outcome": "On the lowest proposed path DFT couldn't converge this step's saddle, so the barrier is only an estimate, which may be too high or too low. The top is no stationary point: DFT relaxed it with its reacting coordinates held where PET-MAD's path was highest, and with springs on any other bond within the adsorbate that was about to part. ", "reaction_energy_eV": {"rev-vdW-DF2": 0.56, "r²SCAN+rVV10": 0.75, "optB88-vdW": 0.63, "RPBE": 0.15, "range": "0.60 eV, 115% of their mean size (0.19 eV without RPBE)", "signs": "agree"}, "in_rev-vdW-DF2": {"apart": {"Ta(NH2)F5*": "Ta to 2 N and 4 Ta; F to 1 Ta; F to 2 Ta (×2); N to 1 Ta", "Ta(HF)(NH)F4*": "Ta to 1 N and 2 Ta; F to 1 Ta (×2); N to 2 Ta"}, "at_the_top": {"bonds_to_the_slab_Å": {"Ta1–N(s)": [2.11], "Ta1–Ta(s)": [3.05, 3.18], "F5–Ta(s)": [2.03], "F6–Ta(s)": [2.21], "N7–Ta(s)": [2.18, 2.25]}, "own_bonds_Å": {"Ta1–F2": 2.16, "Ta1–F3": 1.9, "Ta1–F4": 1.88, "Ta1–F5": 2.1, "Ta1–F6": 2.13, "Ta1–N7": 2.23, "Ta1–H8": 2.18, "F2–H8": 1.16, "N7–H8": 1.31, "N7–H9": 1.03}, "bader_charge_e": -1.06, "bader_charges_e": {"Ta1": 2.82, "F2": -0.68, "F3": -0.65, "F4": -0.61, "F5": -0.7, "F6": -0.74, "N7": -1.44, "H8": 0.58, "H9": 0.36}, "work_function_eV": {"clean": 4.28, "with_it": 5.34}, "d_band_centre_of_the_bonded_atoms_when_clean_eV": 0.9, "largest_move_of_a_slab_atom_Å": 0.17, "wavenumbers_cm-1": "624i 54 84 102 121 156 167 202 215 237 247 285 321 327 379 403 455 489 558 592 634 711 812 995 1374 1569 3258", "structure_Å": "Ta1 0.00 0.00 1.78; F2 -0.50 1.77 2.91; F3 1.75 0.42 2.38; F4 -0.26 -0.76 3.48; F5 -1.02 -1.80 1.43; F6 -1.98 0.61 1.28; N7 0.27 1.92 0.69; H8 -0.30 2.16 1.84; H9 1.20 2.21 1.03; Ta(s) 0.67 0.80 -1.22; Ta(s) -0.61 -1.86 -0.56; N(s) 1.08 -0.84 0.17; Ta(s) -2.78 0.74 -0.78; Ta(s) -0.58 3.50 -0.54"}}, "doubts": ["Some of these results are doubtful; see the notes after them."], "notes_on_the_results": {"doubts": ["Ta(NH2)F5* is 0.27 eV higher in rev-vdW-DF2 in the lowest pose found with no bond past the usual limit.", "Ta(HF)(NH)F4* is 0.25 eV higher in rev-vdW-DF2 in the lowest pose found with no bond past the usual limit."]}, "run_times": ["a search for a fragment's poses with the learned potential PET-MAD (105 atoms): 1,053 s on 16 vCPUs (AMD EPYC).", "a search for a step's saddles with the learned potential PET-MAD, 2 runs (105 atoms): 1,717 to 5,842 s each on 16 vCPUs (AMD EPYC, Intel Xeon).", "rev-vdW-DF2 search for a saddle and its ends in our DFT code, with the learned potential PET-MAD choosing the steps, 3 runs (105 atoms): 1,503 to 10,210 s each on 16 vCPUs (AMD EPYC, Intel Xeon).", "rev-vdW-DF2 relaxation of a slab in our DFT code (96 atoms): 72 s on 16 vCPUs (AMD EPYC).", "rev-vdW-DF2 single point on a slab in our DFT code, with a search for lower electronic states, 3 runs (96 to 105 atoms): 51 to 1,098 s each on 16 vCPUs (Intel Xeon).", "r²SCAN+rVV10 single point on a slab in our DFT code, with a search for lower electronic states, 2 runs (96 to 105 atoms): 365 to 514 s each on 16 vCPUs (AMD EPYC, Intel Xeon).", "optB88-vdW single point on a slab in our DFT code, with a search for lower electronic states, 2 runs (96 to 105 atoms): 78 to 111 s each on 16 vCPUs (AMD EPYC).", "RPBE single point on a slab in our DFT code, with a search for lower electronic states, 2 runs (96 to 105 atoms): 93 to 153 s each on 16 vCPUs (AMD EPYC, Intel Xeon).", "searches for saddles and their ends with a learned potential, and not DFT (105 atoms): 53 s on one shared H100.", "rev-vdW-DF2 relaxation of a held top in our DFT code, with the learned potential PET-MAD choosing the steps (105 atoms): 197 s on 16 vCPUs (Intel Xeon).", "rev-vdW-DF2 force constants of an adsorbate by finite differences in our DFT code, 2 runs (105 atoms): 673 to 887 s each on 16 vCPUs (AMD EPYC, Intel Xeon)."]}